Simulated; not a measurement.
{"formula": "Ba7Bi3O2", "space_group": "I4/mmm", "property": "surface energy and work function", "of": {"face": "(1 0 3)", "termination": "half a plane of Bi, with Ba at 0.46 Å beneath it as cut"}, "method": {"name": "r²SCAN+rVV10 on a slab", "program": "dft", "known_error": "In our r²SCAN tests, work functions were 0.2 eV too low on average and up to 0.7 (37 faces of 16 crystals), and five elements' mean surface energies within 21% of measurement; compounds' are untested."}, "notes": ["The surface stress is rough: in our test on one face of a metal, it went from 0.8 to 1.9 N/m with the mesh and the thickness.", "The cut leaves half of one plane on each side, and a face that ends in a whole plane can have very different values.", "The cut breaks 13.5 Ba–Bi (3.63 to 3.85 Å) and 4.5 Ba–O (2.68 to 3.09 Å) bonds per nm², for the two new faces together.", "The slab is bare and stoichiometric. A learned potential (PET-OMat) chose its cut and starting positions, from which r²SCAN+rVV10 relaxed it, with its middle held. A reconstruction may have been missed, and no other thickness was tried.", "The values leave out spin–orbit coupling."], "caution": "Some of these results are doubtful; see the notes after them.", "values": {"surface_energy_J_per_m2": 0.57, "work_function_eV": 2.19, "tensile_surface_stress_averaged_over_directions_N_per_m": 0.4, "outer_atoms_move_out_from_slab_middle_A": {"Bi": -0.39}}, "structure": {"cell": {"a": 5.355, "c": 29.121}, "sites": [["Ba", "2a", 0, 0, 0], ["Ba", "4e", 0, 0, 0.1997], ["Ba", "8g", 0, 0.5, 0.095], ["Bi", "2b", 0, 0, 0.5], ["Bi", "4e", 0, 0, 0.3209], ["O", "4e", 0, 0, 0.0936]], "relaxed_in": "r²SCAN+rVV10", "starting_structure": "a calculated one from the Alexandria database", "slab": {"atoms": 72, "thickness_A": 14.1, "surface_cell": {"a": 10.71, "b": 16.84, "gamma": 99.1}}}, "ground_state": {"method": "r²SCAN+rVV10", "program": "dft", "energy_above_hull_meV_per_atom": 17, "magnetic_order": "none"}, "notes_on_the_results": {"notes": ["Those differ slightly, which adds to the error of any difference between the runs, and can by itself fail a check.", "Another cut of this face gives 0.59 J/m², as the mean of its two sides."]}, "run_times": {"this_property": ["The learned potential PET-OMat, first guess at the structure, which DFT may not use (12 atoms): 16 s on 4 vCPUs (AMD EPYC).", "The learned potential PET-OMat, screening and relaxations of candidate slabs, 3 runs (at most 112 atoms): from 58 s (1 face) to 5.2 min (14 faces) on 16 vCPUs (Intel Xeon), summing to 7.6 min.", "r²SCAN+rVV10 relaxation in a fixed cell (12 atoms, 49 k-points, cell with vacuum, 5 steps): 4.4 min on 4 vCPUs (Intel Xeon 6975P-C).", "r²SCAN+rVV10 single point (12 atoms, 121 k-points, cell with vacuum): 91 s on 4 vCPUs (Intel Xeon Platinum 8488C).", "r²SCAN+rVV10 single point (12 atoms, 605 k-points): 68 s on 4 vCPUs (AMD EPYC 9R45).", "r²SCAN+rVV10 single point, 8 runs: from 44 s (12 atoms, 572 k-points) to 4.2 min (72 atoms, 24 k-points, cell with vacuum) on 16 vCPUs (AMD EPYC), summing to 15 min.", "r²SCAN+rVV10 relaxation in a fixed cell, 4 runs (cell with vacuum): from 98 s (24 atoms, 21 k-points, 7 steps) to 5.2 min (72 atoms, 12 k-points, 8 steps) on 16 vCPUs (AMD EPYC), summing to 11 min.", "Together these used 9.4 vCPU-hours.", "These runs were for 5 cuts of its faces together."]}}